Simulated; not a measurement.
{"formula": "MnPt2Zn", "space_group": "I4/mmm", "property": "altermagnetism and spin splitting", "method": {"name": "r²SCAN", "program": "dft", "known_error": "Its classing of a given order agreed with a second analysis for all 137 antiferromagnets in our tests, so it is as sure as the calculated order and structure."}, "notes": ["The values leave out spin–orbit coupling.", "The remaining notes are on the crystal's structure and ground state.", "r²SCAN can give a metal moments that are too large, or that the real one lacks, and can choose the wrong order."], "values": {"is_altermagnet": false, "largest_spin_moment_within_a_sphere_μB": 4.01}, "structure": {"cell": {"a": 4.033, "c": 7.105}, "sites": [["Mn", "2a", 0, 0, 0], ["Pt", "4d", 0, 0.5, 0.25], ["Zn", "2b", 0, 0, 0.5]], "relaxed_in": "r²SCAN", "starting_structure": "a calculated one from the Open Quantum Materials Database"}, "ground_state": {"method": "r²SCAN", "program": "dft", "energy_above_hull_meV_per_atom": 0, "magnetic_order": "antiferromagnetic"}, "notes_on_the_results": {"notes": ["In the calculated order, spins are parallel out to 4.03 Å, and opposed in all of the Mn–Mn pairs at 4.56 Å and in none at 5.70 Å. The real crystal's pattern can be another.", "It isn't an altermagnet, since a translation takes one spin's atoms to the other's, which makes the two spins' bands the same at every k-point. None of the orders that were searched is one."]}}